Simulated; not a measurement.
{"formula": "Ba2GdPaO6", "space_group": "C2/m", "property": "Mössbauer parameters", "of": {"nucleus": "155Gd"}, "method": {"name": "r²SCAN", "program": "dft", "known_error": "In our tests its isomer shifts missed 17 measured ones by 0.02 mm/s on average, of a range of 0.7."}, "notes": ["The parameters are for atoms at rest. Velocities are for the γ ray of 86.5 keV. The coupling is eQVzz, for the ground level's tabulated quadrupole moment Q of +1270 mb (Stone, IAEA, INDC(NDS)-0833, 2021).", "The isomer shift is against a source in SmPd₃, from the density at the nucleus by a straight line that is fitted to the measured shifts of 17 sites. Thirteen of those sites are in closely related silicides, and none is in an oxide. In our tests on three metals, Vzz was 0.4 to 1.6 times the measured one.", "Spin–orbit coupling is left out, which can move the gradients at and beside Gd and Pa. In our tests it moved some heavy elements' by next to nothing, and Bi's in Bi₂Se₃ by over half.", "The gradients are those of the magnetic state, whose order, uneven filling of the orbitals or slight distortion can give a site a gradient or an asymmetry that the structure's symmetry forbids.", "The remaining notes are on the crystal's structure and ground state.", "Few compounds of Pa have been made, so a missing competing phase is likelier than usual.", "The gap in r²SCAN is typically 20 to 30% too narrow, by our tests.", "With spin–orbit coupling a gap in r²SCAN is usually too narrow, so it needn't be nearer the real one than the gap without.", "r²SCAN can choose the wrong magnetic order, or give one to a crystal that really has none."], "caution": "The crystal's structure or ground state is in some doubt; see the notes after the results.", "values": {"sites": {"Gd": {"isomer_shift_mm_per_s": 0.46, "quadrupole_coupling_mm_per_s": -1.98, "Vzz_1e21_V_per_m2": -4.49, "asymmetry": 0.35, "Vzz_axis": "at 46° to its shortest bond (to O)"}}}, "structure": {"cell": {"a": 10.756, "b": 6.213, "c": 6.263, "beta": 125.56}, "sites": [["Ba", "4i", 0.25, 0, 0.7404], ["Gd", "2a", 0, 0, 0], ["Pa", "2d", 0, 0.5, 0.5], ["O", "4i", 0.2576, 0, 0.1749], ["O", "8j", 0.0462, 0.256, 0.3033]], "relaxed_in": "r²SCAN", "starting_structure": "a guess, made by putting other elements into another crystal's structure, and relaxing or resizing it with learned potentials"}, "ground_state": {"method": "r²SCAN", "program": "dft", "energy_above_hull_meV_per_atom": 0, "magnetic_order": "ferromagnetic", "kind_of_order_is_decided_in_this_method": false}, "notes_on_the_results": {"notes": ["No hyperfine field is given, since in our tests at Eu and Gd its contact part was 3 to 8 times the whole measured field.", "The remaining notes are on the crystal's structure and ground state.", "Learned potentials relaxed some other structures of this formula and put them higher, and DFT didn't calculate them, so one may still be lower.", "The magnetic order is undecided, since the lowest states are too close to rank with confidence.", "The gap depends on the order: in r²SCAN and on the same k-points, another state, with opposed spins and no net moment, has a gap that is 0.07 eV wider."]}, "run_times": {"this_property": ["r²SCAN single point with electric field gradients (10 atoms, 6×6×6 k-mesh, spin-polarised): 31 s on 16 vCPUs (Intel Xeon)."]}}